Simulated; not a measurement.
{"material": "amorphous Al₀.₈Ga₀.₂O₁.₅ on monolayer MoSe₂", "family": "amorphous insulators on monolayer channels", "design": {"channel": "MoSe2", "host": "Al", "guest": "Ga", "share": 0.2, "nitrogen": 0}, "what": "one periodic stack of amorphous Al₀.₈Ga₀.₂O₁.₅ and monolayer MoSe₂, with two interfaces", "formula": "Al48Ga12Mo12H8O94Se24", "method": "A stack is periodic, with one perfect trigonal prismatic sheet of 12 formula units between the two faces of a film of the insulator. The film was melted and quenched alone by the learned potential PET-MAD, with every mass set to 25 u, and four hydrogens on each face, which extra anions balance (two H₂O in an oxide). Restraints kept it within 21 Å, the anions apart, and each hydrogen on an anion near its face. That potential, with D3's dispersion, laid the sheet on the film and set the stack's height. Then r²SCAN+rVV10 relaxed its atoms for up to about eight steps at Γ, and r²SCAN at one other k-point lined up the sheet and the film's middle by the potentials at their atoms. The insulator's edges are medians over 6 cells of the glass alone, which PET-MAD quenched and r²SCAN relaxed. They are from PBE0 with 1/ε∞ of exact exchange, in one snapshot of PET-MAD's zero-point and 300 K vibrations. The sheet is cut from the 2H crystal, as r²SCAN+rVV10 relaxes that. Its edges are the free sheet's in HSE06, each moved as spin–orbit coupling moves r²SCAN's. The code is our DFT code, but for the crystal, the spin–orbit shifts and the glass's ε∞, which are VASP's.", "check_against_measurements": {"summary": "This method failed its check, against 20 barriers for holes by photoemission on MoS₂ and WS₂ of one or more layers. A change of insulator was 1.31 eV off (root mean square), where 0.5 was allowed and predicting no change gives 1.28. The values were 1.0 eV off, and the worst, one each of TiO₂ and ZnO, 2.5 eV. Three changes of channel on silica were 0.95 eV off, against 0.57. Six conduction edges by internal photoemission were from 0.4 eV too low to 1.4 eV too high. These figures are from before hydrogen was tethered to the anions in the melt. The channel's gap, which the barrier for electrons subtracts, is unchecked, as are the density, the permittivity and the bonds.", "properties": {}}, "caveats": ["The barriers rest on the dipoles of the film's faces, which the potential and the assumed amount of hydrogen set, and the standard errors leave that out. The potential feels no long-range field, and nothing keeps a film unpolarised. So a stack's barriers are for the film's middle, between faces whose own can differ by 2 eV. An insulator that is grown on a sheet may meet it quite differently, and its screening of the sheet's gap isn't included.", "A stack has a gap if r²SCAN gives it over 0.3 eV at its one k-point. The others are averaged in, and the mean is unsound if they are the majority.", "By our own rule, a cell is partly crystallised if its cations' strongest Bragg peak is over half a perfect crystal's. Glassy ones have 0.15 to 0.4 of it, and some lie between.", "The hybrid's gaps of these glasses can miss those of real films by about 2 eV either way. Silica's is 9.9 eV against a measured 8.9 (Afanas'ev and Stesmans, 2000).", "The quick quench leaves defects in some films, such as molecules of water, or silicon with under four anions."], "this_stack": {"electron_barrier_ev": 1.32, "hole_barrier_ev": 3.483, "r2scan_gap_at_one_k_point_ev": 1.988}, "mean_of_all_stacks": {"electron_barrier_ev": 1.09, "hole_barrier_ev": 3.712, "percent_with_a_gap": 100.0}, "partly_crystallised": false, "strongest_bragg_peak_of_the_cations": 0.25, "closest_pair_across_without_hydrogen": {"atoms": "Se–O", "angstrom": 2.93}, "hydrogens_on_no_anion": 0, "oxygens_with_two_or_more_hydrogens": 1, "quench_ps": 14.7, "structure_from_learned_potential": {"lattice_angstrom": [[11.46, 0.0, 0.0], [-5.73, 9.924, 0.0], [0.0, 0.0, 25.042]], "sites_fractional": [["Mo", 0.156, 0.6496, 0.0655], ["Se", 0.8243, 0.3161, 0.9984], ["Se", 0.822, 0.3157, 0.1311], ["Mo", 0.3225, 0.9824, 0.0649], ["Se", 0.9912, 0.649, 0.998], ["Se", 0.9889, 0.6497, 0.1309], ["Mo", 0.1562, 0.1486, 0.0652], ["Se", 0.8243, 0.8173, 0.9968], ["Se", 0.8224, 0.8144, 0.1279], ["Mo", 0.324, 0.482, 0.0651], ["Se", 0.9908, 0.1509, 0.9989], ["Se", 0.9885, 0.1481, 0.131], ["Mo", 0.4903, 0.816, 0.0639], ["Se", 0.1568, 0.4831, 0.0007], ["Se", 0.157, 0.4824, 0.1315], ["Mo", 0.4904, 0.3159, 0.0649], ["Se", 0.1576, 0.984, 0.9982], ["Se", 0.1548, 0.9813, 0.1309], ["Mo", 0.6566, 0.6483, 0.0624], ["Se", 0.3241, 0.3142, 0.0002], ["Se", 0.323, 0.3155, 0.1314], ["Mo", 0.8233, 0.983, 0.0639], ["Se", 0.4884, 0.6481, 0.9975], ["Se", 0.4919, 0.6497, 0.1297], ["Mo", 0.6567, 0.1494, 0.0643], ["Se", 0.3221, 0.8156, 0.9988], ["Se", 0.3246, 0.8162, 0.1306], ["Mo", 0.8243, 0.4829, 0.0643], ["Se", 0.4894, 0.149, 0.9986], ["Se", 0.4897, 0.1497, 0.1302], ["Mo", 0.9907, 0.8156, 0.0635], ["Se", 0.6569, 0.4811, 0.9974], ["Se", 0.6573, 0.4832, 0.1295], ["Mo", 0.9892, 0.3159, 0.0656], ["Se", 0.6566, 0.9829, 0.9975], ["Se", 0.6571, 0.9824, 0.1302], ["Ga", 0.897, 0.4606, 0.4278], ["O", 0.8294, 0.9979, 0.8537], ["Ga", 0.0558, 0.336, 0.2911], ["O", 0.8017, 0.3679, 0.5379], ["Al", 0.9718, 0.2969, 0.6463], ["O", 0.0002, 0.0711, 0.5542], ["Al", 0.1057, 0.0139, 0.5273], ["O", 0.6528, 0.5581, 0.3357], ["O", 0.5627, 0.7564, 0.8322], ["O", 0.9786, 0.6101, 0.5533], ["O", 0.4139, 0.5574, 0.3349], ["Al", 0.9173, 0.9964, 0.622], ["O", 0.055, 0.0205, 0.7857], ["O", 0.8495, 0.5065, 0.3626], ["Al", 0.7509, 0.5943, 0.8194], ["O", 0.4208, 0.7588, 0.2522], ["Al", 0.472, 0.9977, 0.7683], ["O", 0.866, 0.0816, 0.381], ["O", 0.0709, 0.2626, 0.4703], ["Al", 0.7316, 0.5574, 0.397], ["O", 0.8441, 0.2753, 0.6971], ["Al", 0.8504, 0.4212, 0.304], ["Ga", 0.3129, 0.1321, 0.3296], ["Al", 0.2256, 0.0677, 0.7624], ["O", 0.7849, 0.6913, 0.5296], ["O", 0.702, 0.3854, 0.2663], ["Ga", 0.0397, 0.0144, 0.2626], ["O", 0.582, 0.5576, 0.426], ["O", 0.0334, 0.1634, 0.2947], ["O", 0.1041, 0.1101, 0.8922], ["O", 0.6941, 0.6459, 0.2405], ["O", 0.0801, 0.3355, 0.3691], ["O", 0.0688, 0.0128, 0.3856], ["Al", 0.6861, 0.2648, 0.7119], ["O", 0.8489, 0.5166, 0.8387], ["O", 0.5169, 0.8244, 0.5176], ["O", 0.6141, 0.2657, 0.6496], ["O", 0.7837, 0.5122, 0.4581], ["Al", 0.47, 0.5746, 0.6628], ["Al", 0.892, 0.3903, 0.8491], ["O", 0.8322, 0.7383, 0.4028], ["Ga", 0.4612, 0.5054, 0.48], ["O", 0.2643, 0.7637, 0.5509], ["Al", 0.4871, 0.8442, 0.6762], ["Ga", 0.7866, 0.528, 0.5324], ["Ga", 0.1479, 0.4227, 0.4351], ["Al", 0.184, 0.4186, 0.8448], ["O", 0.9988, 0.3147, 0.5715], ["O", 0.312, 0.2471, 0.7372], ["Al", 0.6699, 0.6953, 0.576], ["Al", 0.9601, 0.1902, 0.5232], ["O", 0.1298, 0.9177, 0.7217], ["O", 0.9845, 0.4349, 0.2697], ["O", 0.7681, 0.2464, 0.324], ["O", 0.3348, 0.4113, 0.6366], ["O", 0.121, 0.921, 0.5794], ["O", 0.9591, 0.4232, 0.7821], ["O", 0.8898, 0.6892, 0.7702], ["Ga", 0.4414, 0.3869, 0.5808], ["O", 0.1217, 0.1226, 0.6511], ["O", 0.2329, 0.4425, 0.2686], ["Al", 0.7419, 0.0824, 0.8282], ["Al", 0.7835, 0.1752, 0.3834], ["O", 0.7815, 0.8266, 0.7662], ["Ga", 0.3035, 0.6119, 0.3024], ["O", 0.6157, 0.037, 0.3922], ["O", 0.7731, 0.112, 0.5182], ["O", 0.5698, 0.9752, 0.8168], ["O", 0.5374, 0.76, 0.4084], ["O", 0.5149, 0.6632, 0.7247], ["O", 0.8293, 0.5238, 0.6779], ["Al", 0.4279, 0.1826, 0.5111], ["Al", 0.6677, 0.445, 0.6519], ["O", 0.7641, 0.7072, 0.8669], ["Al", 0.1257, 0.765, 0.5745], ["O", 0.5432, 0.1449, 0.549], ["O", 0.3701, 0.1936, 0.5878], ["O", 0.5041, 0.9482, 0.6179], ["O", 0.0951, 0.8, 0.3977], ["O", 0.0634, 0.2671, 0.8132], ["O", 0.251, 0.3894, 0.9021], ["O", 0.1252, 0.7448, 0.6433], ["Ga", 0.8441, 0.801, 0.4711], ["O", 0.837, 0.1198, 0.766], ["Al", 0.0571, 0.1617, 0.3671], ["Al", 0.7053, 0.7861, 0.7014], ["O", 0.5047, 0.5788, 0.5496], ["O", 0.5584, 0.0658, 0.2476], ["Al", 0.6957, 0.9348, 0.5224], ["Al", 0.7882, 0.808, 0.276], ["O", 0.3403, 0.0103, 0.6595], ["Al", 0.219, 0.8349, 0.7015], ["O", 0.3169, 0.0332, 0.3904], ["Al", 0.3379, 0.3921, 0.305], ["Al", 0.9808, 0.8364, 0.3661], ["O", 0.5367, 0.4486, 0.6874], ["Al", 0.7572, 0.0805, 0.7022], ["O", 0.0252, 0.8947, 0.4784], ["O", 0.6287, 0.3305, 0.7594], ["O", 0.6472, 0.6724, 0.6444], ["O", 0.5679, 0.5114, 0.7973], ["O", 0.7614, 0.9011, 0.4641], ["O", 0.2101, 0.048, 0.2717], ["O", 0.6048, 0.0894, 0.7199], ["O", 0.9423, 0.8293, 0.3004], ["Al", 0.7419, 0.8258, 0.8353], ["Al", 0.0024, 0.5926, 0.672], ["O", 0.6432, 0.4712, 0.5845], ["Al", 0.4913, 0.0918, 0.3976], ["Al", 0.495, 0.1057, 0.6183], ["O", 0.0899, 0.3166, 0.6999], ["Al", 0.1721, 0.9689, 0.431], ["O", 0.7874, 0.2273, 0.8632], ["O", 0.3587, 0.0504, 0.7835], ["O", 0.0927, 0.6602, 0.7332], ["O", 0.4233, 0.6997, 0.6327], ["Al", 0.6894, 0.212, 0.5022], ["O", 0.2079, 0.6672, 0.336], ["Al", 0.502, 0.3688, 0.7502], ["O", 0.0638, 0.4659, 0.8762], ["Al", 0.6176, 0.48, 0.2734], ["O", 0.2571, 0.0742, 0.4895], ["O", 0.3269, 0.5482, 0.4597], ["Al", 0.1819, 0.71, 0.3987], ["O", 0.0799, 0.5447, 0.4353], ["O", 0.2621, 0.2572, 0.3517], ["O", 0.7523, 0.8791, 0.5771], ["Ga", 0.6993, 0.9175, 0.392], ["Al", 0.5707, 0.6494, 0.3665], ["O", 0.5441, 0.1885, 0.4569], ["O", 0.5022, 0.1855, 0.3363], ["Al", 0.4187, 0.7386, 0.4575], ["O", 0.3761, 0.8489, 0.7247], ["Al", 0.2207, 0.2811, 0.6837], ["Al", 0.9539, 0.8656, 0.7431], ["O", 0.3231, 0.8046, 0.4364], ["O", 0.6871, 0.8093, 0.33], ["Al", 0.9769, 0.2884, 0.7558], ["O", 0.8721, 0.1132, 0.6455], ["O", 0.6565, 0.9067, 0.6918], ["O", 0.8746, 0.9396, 0.2304], ["Al", 0.4159, 0.799, 0.5768], ["O", 0.8107, 0.279, 0.4391], ["Al", 0.9584, 0.5817, 0.778], ["O", 0.4299, 0.343, 0.507], ["O", 0.3095, 0.5183, 0.8019], ["O", 0.4492, 0.3728, 0.2655], ["O", 0.8854, 0.8789, 0.6762], ["Al", 0.6181, 0.2077, 0.2871], ["Ga", 0.2266, 0.0552, 0.6298], ["Al", 0.9629, 0.4492, 0.5686], ["Al", 0.0097, 0.0981, 0.837], ["O", 0.0151, 0.4709, 0.6356], ["Al", 0.4785, 0.6081, 0.7916], ["H", 0.5075, 0.0623, 0.2164], ["H", 0.4625, 0.8538, 0.2631], ["H", 0.3824, 0.7555, 0.217], ["H", 0.7012, 0.6548, 0.202], ["H", 0.3473, 0.4392, 0.9047], ["H", 0.5441, 0.8349, 0.8258], ["H", 0.1706, 0.2007, 0.9025], ["H", 0.0832, 0.48, 0.9141]]}, "structure_after_r2scan": {"lattice_angstrom": [[11.46, 0.0, 0.0], [-5.73, 9.924, 0.0], [0.0, 0.0, 25.042]], "sites_fractional": [["Mo", 0.1179, 0.6152, 0.0678], ["Se", 0.7853, 0.2822, 0.0003], ["Se", 0.7844, 0.2817, 0.1334], ["Mo", 0.2844, 0.9489, 0.0672], ["Se", 0.9527, 0.6142, 1.0], ["Se", 0.9508, 0.6157, 0.1335], ["Mo", 0.1175, 0.1148, 0.0669], ["Se", 0.7861, 0.7829, 0.9988], ["Se", 0.7857, 0.7833, 0.1295], ["Mo", 0.2858, 0.4483, 0.0673], ["Se", 0.9532, 0.1176, 0.9996], ["Se", 0.9507, 0.1159, 0.1328], ["Mo", 0.4529, 0.782, 0.0662], ["Se", 0.1192, 0.4495, 0.0023], ["Se", 0.1185, 0.4479, 0.1339], ["Mo", 0.4518, 0.2814, 0.0676], ["Se", 0.1195, 0.9499, 0.9998], ["Se", 0.1164, 0.9477, 0.1333], ["Mo", 0.6182, 0.6149, 0.065], ["Se", 0.2859, 0.2806, 0.002], ["Se", 0.2842, 0.2811, 0.1341], ["Mo", 0.7859, 0.9506, 0.0654], ["Se", 0.4504, 0.6142, 0.9997], ["Se", 0.4536, 0.6155, 0.1327], ["Mo", 0.6183, 0.115, 0.0665], ["Se", 0.2842, 0.7819, 0.001], ["Se", 0.2866, 0.7823, 0.1332], ["Mo", 0.7856, 0.4487, 0.0667], ["Se", 0.4508, 0.115, 0.0006], ["Se", 0.4515, 0.115, 0.1331], ["Mo", 0.9529, 0.7818, 0.0656], ["Se", 0.6179, 0.4466, 0.9999], ["Se", 0.6191, 0.4496, 0.1325], ["Mo", 0.9513, 0.2822, 0.067], ["Se", 0.6181, 0.9491, 0.9993], ["Se", 0.6202, 0.9486, 0.1325], ["Ga", 0.9046, 0.4671, 0.4277], ["O", 0.839, 0.0064, 0.8523], ["Ga", 0.0631, 0.3417, 0.2905], ["O", 0.8074, 0.3746, 0.5386], ["Al", 0.9804, 0.306, 0.6457], ["O", 0.0089, 0.0798, 0.5538], ["Al", 0.1157, 0.024, 0.5267], ["O", 0.6592, 0.5619, 0.3359], ["O", 0.5713, 0.7641, 0.8319], ["O", 0.9862, 0.6182, 0.5528], ["O", 0.4224, 0.5643, 0.3345], ["Al", 0.9288, 0.006, 0.6219], ["O", 0.0638, 0.0274, 0.7854], ["O", 0.8591, 0.515, 0.3625], ["Al", 0.7622, 0.6038, 0.8185], ["O", 0.426, 0.7676, 0.2521], ["Al", 0.4809, 0.0063, 0.7671], ["O", 0.8746, 0.0888, 0.3806], ["O", 0.0802, 0.2727, 0.4708], ["Al", 0.7399, 0.5644, 0.3968], ["O", 0.8519, 0.2837, 0.696], ["Al", 0.8599, 0.4297, 0.3036], ["Ga", 0.3231, 0.1408, 0.3288], ["Al", 0.2339, 0.0754, 0.7617], ["O", 0.7914, 0.6979, 0.5291], ["O", 0.7103, 0.3912, 0.2664], ["Ga", 0.0464, 0.0188, 0.2622], ["O", 0.5925, 0.5686, 0.4257], ["O", 0.04, 0.1688, 0.2939], ["O", 0.1152, 0.119, 0.8915], ["O", 0.6991, 0.6485, 0.2413], ["O", 0.0868, 0.3414, 0.3687], ["O", 0.0761, 0.0191, 0.3849], ["Al", 0.695, 0.2735, 0.7112], ["O", 0.8607, 0.5265, 0.8376], ["O", 0.5251, 0.8318, 0.5168], ["O", 0.6212, 0.2742, 0.6493], ["O", 0.7899, 0.5173, 0.4579], ["Al", 0.4785, 0.5812, 0.6627], ["Al", 0.9031, 0.4, 0.8483], ["O", 0.841, 0.745, 0.4028], ["Ga", 0.4701, 0.5148, 0.4788], ["O", 0.2733, 0.7718, 0.5506], ["Al", 0.4955, 0.8469, 0.6765], ["Ga", 0.7921, 0.5344, 0.5321], ["Ga", 0.1564, 0.4306, 0.4342], ["Al", 0.1944, 0.4268, 0.8446], ["O", 0.0044, 0.3219, 0.5712], ["O", 0.3205, 0.2549, 0.7366], ["Al", 0.677, 0.7035, 0.5753], ["Al", 0.9674, 0.1979, 0.5228], ["O", 0.1395, 0.9266, 0.7205], ["O", 0.993, 0.4413, 0.2691], ["O", 0.7789, 0.2555, 0.3247], ["O", 0.343, 0.4195, 0.6363], ["O", 0.1304, 0.93, 0.5786], ["O", 0.9699, 0.4325, 0.7811], ["O", 0.9015, 0.6983, 0.7692], ["Ga", 0.4463, 0.3958, 0.5786], ["O", 0.1302, 0.1302, 0.6507], ["O", 0.2406, 0.4484, 0.2687], ["Al", 0.7517, 0.091, 0.827], ["Al", 0.7928, 0.1829, 0.384], ["O", 0.7902, 0.833, 0.7654], ["Ga", 0.3118, 0.6185, 0.3017], ["O", 0.6244, 0.0448, 0.392], ["O", 0.7798, 0.1189, 0.5184], ["O", 0.5797, 0.9847, 0.8151], ["O", 0.5456, 0.768, 0.4076], ["O", 0.5223, 0.6732, 0.724], ["O", 0.8376, 0.5344, 0.6749], ["Al", 0.4348, 0.1909, 0.5116], ["Al", 0.6742, 0.4533, 0.6508], ["O", 0.7748, 0.7166, 0.8657], ["Al", 0.1342, 0.7736, 0.5734], ["O", 0.5489, 0.1523, 0.5504], ["O", 0.3687, 0.2042, 0.5841], ["O", 0.5141, 0.9525, 0.6179], ["O", 0.1039, 0.8075, 0.3975], ["O", 0.0727, 0.2748, 0.8129], ["O", 0.2622, 0.4015, 0.9023], ["O", 0.1344, 0.7542, 0.6423], ["Ga", 0.8528, 0.8088, 0.4708], ["O", 0.8461, 0.1286, 0.7647], ["Al", 0.0652, 0.168, 0.3661], ["Al", 0.7155, 0.7944, 0.7005], ["O", 0.5113, 0.5871, 0.5486], ["O", 0.5681, 0.0692, 0.2497], ["Al", 0.7037, 0.9419, 0.522], ["Al", 0.7955, 0.8118, 0.2753], ["O", 0.3516, 0.0209, 0.6579], ["Al", 0.2278, 0.8431, 0.7005], ["O", 0.3254, 0.041, 0.3897], ["Al", 0.3451, 0.3984, 0.305], ["Al", 0.9889, 0.8425, 0.3658], ["O", 0.5449, 0.4575, 0.6875], ["Al", 0.7659, 0.0889, 0.701], ["O", 0.0339, 0.9031, 0.4782], ["O", 0.6378, 0.3389, 0.7588], ["O", 0.6555, 0.6801, 0.6437], ["O", 0.5776, 0.5211, 0.7967], ["O", 0.7703, 0.9091, 0.4638], ["O", 0.2176, 0.0556, 0.2714], ["O", 0.6125, 0.0973, 0.7179], ["O", 0.9498, 0.8337, 0.3002], ["Al", 0.7513, 0.8343, 0.8344], ["Al", 0.0109, 0.6023, 0.6709], ["O", 0.6473, 0.4774, 0.5835], ["Al", 0.4995, 0.0988, 0.3978], ["Al", 0.5091, 0.1095, 0.6197], ["O", 0.0984, 0.3244, 0.6993], ["Al", 0.1807, 0.9766, 0.4303], ["O", 0.7978, 0.2366, 0.8613], ["O", 0.3666, 0.0572, 0.7828], ["O", 0.1024, 0.6693, 0.7321], ["O", 0.4308, 0.7049, 0.632], ["Al", 0.6955, 0.2186, 0.5031], ["O", 0.2143, 0.6691, 0.3368], ["Al", 0.5111, 0.3776, 0.7501], ["O", 0.0745, 0.4742, 0.8754], ["Al", 0.6237, 0.4834, 0.2735], ["O", 0.2656, 0.0824, 0.4882], ["O", 0.3353, 0.5566, 0.4585], ["Al", 0.1895, 0.7166, 0.3988], ["O", 0.0877, 0.552, 0.4354], ["O", 0.2687, 0.2635, 0.3518], ["O", 0.7604, 0.8868, 0.5767], ["Ga", 0.7084, 0.9244, 0.3913], ["Al", 0.5793, 0.6567, 0.366], ["O", 0.5518, 0.1937, 0.4577], ["O", 0.5125, 0.1936, 0.3366], ["Al", 0.4272, 0.7467, 0.4566], ["O", 0.3845, 0.8569, 0.7237], ["Al", 0.2287, 0.2887, 0.6832], ["Al", 0.9633, 0.8734, 0.7423], ["O", 0.3323, 0.8132, 0.4354], ["O", 0.6963, 0.8152, 0.3296], ["Al", 0.9868, 0.2967, 0.7555], ["O", 0.8816, 0.1217, 0.6449], ["O", 0.6664, 0.9149, 0.6912], ["O", 0.8825, 0.9419, 0.2293], ["Al", 0.4243, 0.8048, 0.5764], ["O", 0.8195, 0.2861, 0.4398], ["Al", 0.9704, 0.5914, 0.7776], ["O", 0.4413, 0.3532, 0.5046], ["O", 0.318, 0.524, 0.8005], ["O", 0.4552, 0.3746, 0.2668], ["O", 0.895, 0.8872, 0.6755], ["Al", 0.6286, 0.2142, 0.2875], ["Ga", 0.2377, 0.0657, 0.6283], ["Al", 0.9697, 0.4573, 0.5684], ["Al", 0.0193, 0.1059, 0.8367], ["O", 0.0246, 0.4803, 0.6351], ["Al", 0.4872, 0.6164, 0.7909], ["H", 0.5189, 0.0635, 0.2176], ["H", 0.4743, 0.8637, 0.2622], ["H", 0.3827, 0.7639, 0.218], ["H", 0.7059, 0.6598, 0.2027], ["H", 0.3581, 0.4387, 0.903], ["H", 0.5523, 0.8416, 0.8256], ["H", 0.177, 0.2098, 0.9033], ["H", 0.0917, 0.4868, 0.9136]]}, "definitions": "The barrier for holes is the channel's valence edge less the insulator's, and that for electrons is the insulator's conduction edge less the channel's. By our own rule, the glass's valence edge passes over one filled level for every 20 anions, which in oxides usually puts it 0.2 to 0.7 eV under the highest, and with nitrogen can put it further. Its conduction edge passes over up to as many empty levels that are spread over fewer than ten atoms.", "run_times": ["r²SCAN and HSE06 on the channel in our DFT code, 2 runs (3 to 12 atoms): 10 to 58 s each on 16 vCPUs (AMD EPYC).", "melt, quench and vibrations of the glass with PET-MAD, 6 runs (125 atoms): 2,874 to 4,564 s each on 4 vCPUs (AMD EPYC).", "r²SCAN relaxation of the glass in our DFT code, 6 runs (125 atoms): 117 to 201 s each on 16 vCPUs (AMD EPYC).", "levels of the glass in our DFT code, once with HSE06 and twice with dielectric-dependent PBE0, 6 runs (125 atoms): 174 to 413 s each on 16 vCPUs (AMD EPYC, Intel Xeon).", "melt and quench of the film with PET-MAD, 16 runs (162 atoms): 1,390 to 3,641 s each on 4 vCPUs (AMD EPYC, Intel Xeon).", "relaxation of the sheet on the film with PET-MAD and D3, 16 runs (198 atoms): 428 to 922 s each on 4 vCPUs (AMD EPYC, Intel Xeon).", "r²SCAN+rVV10 relaxation of the stack in our DFT code, 16 runs (198 atoms): 62 to 133 s each on 16 vCPUs (AMD EPYC)."]}